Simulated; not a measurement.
{"formula": "CeAg3Cl8", "space_group": "R-3m", "property": "electric field gradients and quadrupole couplings", "method": {"name": "r²SCAN+rVV10", "program": "dft", "known_error": "In our tests on 74 crystals, none a known magnet or with a U, 83 quadrupole couplings lay typically 10% from the measured ones, but small ones can be far off, and in four salts with nearly degenerate d orbitals Fe's Mössbauer splittings were mostly 1.6 to 3 times too large."}, "notes": ["The gradients are for atoms at rest. Vzz is the tensor's principal value of largest size. A coupling is the size of eQVzz/h, for the isotope's tabulated quadrupole moment Q (Stone, IAEA, INDC(NDS)-0833, 2021). A site's number counts its element's sites in the structure's order.", "Spin–orbit coupling is left out, which can move the gradients at and beside Ce. In our tests it moved some heavy elements' by next to nothing, and Bi's in Bi₂Se₃ by over half.", "The gradients are those of the magnetic state, whose order, uneven filling of the orbitals or slight distortion can give a site a gradient or an asymmetry that the structure's symmetry forbids. Where it makes a site's atoms differ, the largest is given. An NQR line leaves out the hyperfine field of that order, which would split it.", "The remaining notes are on the crystal's structure and ground state.", "r²SCAN leaves the 4f electron of trivalent Ce at the Fermi level, which can make an insulator a metal. A partly filled 4f shell has several states in r²SCAN, and a calculation can end in one that is up to 0.1 eV per atom above the lowest.", "Without a U, r²SCAN+rVV10 can turn an insulating oxide or halide with moments into a metal.", "r²SCAN+rVV10 can give a metal moments that are too large, or that the real one lacks, and can choose the wrong order."], "caution": "Some of these results are doubtful; see the notes after them.", "structure": {"cell": {"a": 7.779, "c": 17.328}, "sites": [["Ag", "9d", 0.5, 0, 0.5], ["Ce", "3b", 0, 0, 0.5], ["Cl", "6c", 0, 0, 0.2353], ["Cl", "18h", 0.1592, 0.8408, 0.5893]], "relaxed_in": "r²SCAN+rVV10", "starting_structure": "a calculated one from the Alexandria database"}, "values": {"sites": {"Ag": {"Vzz_1e21_V_per_m2": -2.0, "asymmetry": 0.79}, "Ce": {"Vzz_1e21_V_per_m2": null}, "Cl1": {"Vzz_1e21_V_per_m2": -9.02, "asymmetry": 0.0, "Vzz_axis": "along c", "isotope": "35Cl", "quadrupole_coupling_size_MHz": 17.8, "highest_NQR_line_MHz": 8.91}, "Cl2": {"Vzz_1e21_V_per_m2": 1.31, "asymmetry": 0.58, "Vzz_axis": "at right angles to c", "isotope": "35Cl", "quadrupole_coupling_size_MHz": 2.59, "highest_NQR_line_MHz": 1.37}}}, "ground_state": {"method": "r²SCAN+rVV10", "program": "dft", "energy_above_hull_meV_per_atom": 43, "magnetic_order": "ferromagnetic", "kind_of_order_is_decided_in_this_method": false}, "notes_on_the_results": {"notes": ["In 10²¹ V/m², Vzz comes out as −2.52 (asymmetry 0.00) at Ce. That isn't given as a value, since the f shell may be partly filled, and this calculation can't be relied on for which of its orbitals are filled.", "By Löwdin's projections, Cl1's p orbital along the axis of Vzz holds 1.91 electrons, and the two across it 1.78 each on average; Cl2's p orbital along the axis of Vzz holds 1.81 electrons, and the two across it 1.79 each on average. These counts move charge from anions to cations, so they compare only between sites with like neighbours, and to about 0.03 electron. In our tests an imbalance of under 0.2 electron followed the gradient poorly.", "At Ag, a coarser mesh of k-points may change the gradient by up to a quarter, or by 0.04 × 10²¹ V/m² where it is small.", "The remaining notes are on the crystal's structure and ground state.", "The crystal's relaxation began in space group C2/m with 12 atoms in the primitive cell, and ended within 0.03 Å of the higher symmetry of space group R-3m.", "The magnetic order is undecided, since the lowest states are too close to rank with confidence.", "The ground state's Fermi level lies about 0.1 eV below a gap of about 0.4 eV, with 1 hole between them for every 12 atoms."]}, "run_times": {"this_property": ["r²SCAN+rVV10 single point with electric field gradients, 2 runs (12 atoms, spin-polarised): 3.0 min (336 k-points) and 4.1 min (576 k-points) on 16 vCPUs (Intel Xeon).", "r²SCAN+rVV10 single point (12 atoms, 384 k-points, spin-polarised): 9.1 min on 16 vCPUs (Intel Xeon).", "Together these used 4.3 vCPU-hours."]}}